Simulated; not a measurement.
{"formula": "LiMnP", "space_group": "P4/nmm", "property": "electric field gradients and quadrupole couplings", "method": {"name": "r²SCAN", "program": "dft", "known_error": "In our tests on 74 crystals, none a known magnet or with a U, 83 quadrupole couplings lay typically 10% from the measured ones, but small ones can be far off, and in four salts with nearly degenerate d orbitals Fe's Mössbauer splittings were mostly 1.6 to 3 times too large."}, "notes": ["The gradients are for atoms at rest. Vzz is the tensor's principal value of largest size. A coupling is the size of eQVzz/h, for the isotope's tabulated quadrupole moment Q (Stone, IAEA, INDC(NDS)-0833, 2021).", "The gradients are those of the magnetic state, whose order, uneven filling of the orbitals or slight distortion can give a site a gradient or an asymmetry that the structure's symmetry forbids. Where it makes a site's atoms differ, the largest is given. An NQR line leaves out the hyperfine field of that order, which would split it.", "The remaining notes are on the crystal's structure and ground state.", "r²SCAN can choose the wrong magnetic order, or give one to a crystal that really has none."], "caution": "The crystal's structure or ground state is in some doubt; see the notes after the results.", "structure": {"origin_choice": 2, "cell": {"a": 3.899, "c": 6.225}, "sites": [["Li", "2c", 0.25, 0.25, 0.3583], ["Mn", "2a", 0.75, 0.25, 0], ["P", "2c", 0.25, 0.25, 0.7695]], "relaxed_in": "r²SCAN", "starting_structure": "a calculated one from the Materials Project"}, "values": {"sites": {"Li": {"Vzz_1e21_V_per_m2": -0.08, "asymmetry": 0.0, "isotope": "7Li", "quadrupole_coupling_size_MHz": 0.078, "highest_NQR_line_MHz": 0.039}, "Mn": {"Vzz_1e21_V_per_m2": 2.53, "asymmetry": 0.0, "Vzz_axis": "along c", "isotope": "55Mn", "quadrupole_coupling_size_MHz": 20.2, "highest_NQR_line_MHz": 6.07}, "P": {"Vzz_1e21_V_per_m2": -1.96, "asymmetry": 0.0}}}, "ground_state": {"method": "r²SCAN", "program": "dft", "energy_above_hull_meV_per_atom": 8, "magnetic_order": "antiferromagnetic"}, "notes_on_the_results": {"notes": ["By Löwdin's projections, Mn's d orbitals hold 5.64 electrons, and dxy + dx²−y² − (dxz + dyz)/2 − dz² is +0.06, with z along the axis of Vzz. These counts move charge from anions to cations, so they compare only between sites with like neighbours, and to about 0.03 electron. A positive imbalance makes Vzz more positive, but uneven p orbitals, which aren't counted, often outweigh it.", "The remaining notes are on the crystal's structure and ground state.", "The crystal lies 8 meV per atom above another structure of this formula, one from the Materials Project in space group P4/nmm too but with its atoms arranged differently.", "Without a U, the gap in r²SCAN of a compound with moments on an open d shell can be several times too narrow."]}, "run_times": {"this_property": ["r²SCAN single point with electric field gradients (6 atoms, 384 k-points, spin-polarised): 16 s on 4 vCPUs (Intel Xeon).", "r²SCAN single point (6 atoms, 384 k-points, spin-polarised): 14 s on 4 vCPUs (Intel Xeon).", "Together these used 2.0 vCPU-minutes."]}}